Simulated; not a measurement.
{"formula": "Ga4AsP3", "space_group": "P-43m", "property": "Seebeck coefficient against doping and temperature", "of": {"carriers": "electrons"}, "method": {"name": "Boltzmann equation at a constant relaxation time, on r²SCAN's bands with spin–orbit coupling", "program": "The DFT code and BoltzTraP2 26.3.1"}, "notes": ["BoltzTraP2 interpolated the bands from 157 k-points that symmetry leaves distinct, and misses further points near the edges by about 1 meV.", "Each mass is that of one parabolic band with as many electrons and the same conductivity or Seebeck coefficient.", "While one sign of carrier conducts, the coefficient depends on how the relaxation time changes with energy, and not on its length. The second set of values has scattering in proportion to the density of states, which in doped crystals missed measurements by more, nearly always falling short, and sometimes had the wrong sign.", "Doping only moves the Fermi level in the static crystal's bands, which is crude at 10²¹ per cm³. Phonon drag and polarons are left out, and whether the crystal can be so doped or so heated isn't calculated.", "The remaining notes are on the crystal's structure and ground state.", "The gap in r²SCAN is typically 20 to 30% too narrow, by our tests."], "caution": "Some of these results are doubtful; see the notes after them.", "structure": {"cell": {"a": 5.505}, "sites": [["Ga", "4e", 0.2542, 0.2542, 0.2542], ["As", "1a", 0, 0, 0], ["P", "3c", 0, 0.5, 0.5]], "relaxed_in": "r²SCAN", "starting_structure": "an ordered model of a disordered alloy, made by putting other elements into a structure from the Materials Project or the Crystallography Open Database and relaxing it with the learned potential PET-OMat"}, "values": {"net_doping_per_cm3": [1e+18, 1e+19, 1e+20, 1e+21], "seebeck_coefficient_microvolt_per_K": {"300 K": [-356, -174, -83, -59], "600 K": [-500, -312, -185, -109], "900 K": [-629, -436, -273, -149]}, "seebeck_coefficient_with_scattering_by_density_of_states_microvolt_per_K": {"300 K": [-289, -112, -14, -21], "600 K": [-389, -198, -59, -45], "900 K": [-467, -273, -114, -67]}, "conductivity_over_relaxation_time_1e18_per_ohm_m_s": {"300 K": [0.072, 0.68, 4.9, 62], "600 K": [0.059, 0.58, 5.2, 62], "900 K": [0.057, 0.56, 5.5, 62]}, "undoped_seebeck_coefficient_microvolt_per_K": {"900 K": 32}, "undoped_seebeck_coefficient_with_scattering_by_density_of_states_microvolt_per_K": {"900 K": -408}, "undoped_conductivity_over_relaxation_time_1e18_per_ohm_m_s": {"900 K": 0.00049}, "undoped_carriers_of_each_sign_per_cm3": {"900 K": 4300000000000000.0}, "fermi_level_above_the_conduction_band_bottom_eV": {"300 K": [-0.04, 0.03, 0.17, 0.42], "600 K": [-0.15, -0.02, 0.14, 0.4], "900 K": [-0.3, -0.12, 0.09, 0.38]}, "conductivity_mass_in_electron_masses": {"300 K": [0.39, 0.42, 0.57, 0.46], "600 K": [0.47, 0.49, 0.54, 0.46], "900 K": [0.5, 0.5, 0.51, 0.45]}, "seebeck_mass_in_electron_masses": {"300 K": [0.34, 0.36, 0.63, 2.0], "600 K": [0.52, 0.56, 0.91, 2.0], "900 K": [0.95, 0.99, 1.3, 2.0]}, "highest_power_factor_over_relaxation_time_1e10_W_per_m_K2_s": {"300 K": 21, "600 K": 73, "900 K": 140}, "doping_at_that_power_factor_per_cm3": {"300 K": 1e+21, "600 K": 1e+21, "900 K": 1e+21}, "seebeck_coefficient_at_that_power_factor_microvolt_per_K": {"300 K": -59, "600 K": -109, "900 K": -149}, "with_a_coefficient_of_at_least_100_microvolt_per_K": {"highest_power_factor_over_relaxation_time_1e10_W_per_m_K2_s": {"300 K": 2.3}, "doping_at_that_power_factor_per_cm3": {"300 K": 4e+19}, "seebeck_coefficient_at_that_power_factor_microvolt_per_K": {"300 K": -100}}, "gap_of_these_bands_eV": 1.52}, "ground_state": {"method": "r²SCAN", "program": "dft", "energy_above_hull_meV_per_atom": 6, "magnetic_order": "none"}, "notes_on_the_results": {"notes": ["The bands have a gap of 1.52 eV, against a gap of 1.57 eV without spin–orbit coupling.", "Within 0.3 eV of their bottom, the conduction bands have minima at Γ (one valley), at R (one valley, 0.26 eV higher) and at R (one valley, shared by 3 bands, 0.28 eV higher). Valleys with a barrier of under 15 meV between them count as one.", "The undoped values hang on the gap, and the coefficient above all on the assumption that electrons and holes have the same relaxation time. At 900 K the two sets disagree even in its sign, so the bands alone don't settle it. At 900 K they hold only for a perfect crystal, since a real one's defects can outnumber so few carriers. At 300 and 600 K the gap is too wide for the sums to give them.", "The highest power factor is sought among the dopings of 10¹⁷ to 10²¹ per cm³ that give the coefficient the carriers' own sign, and leave the Fermi level within 0.5 eV of the gap. At 300, 600 and 900 K it is still rising at one of those limits. At 300 K its coefficient is under 100 μV/K in size, so the carriers' own conduction of heat would leave a poor thermoelectric."], "on_the_method": {"known_error": "In our only tests with gaps over 1 eV in r²SCAN, on three oxides and TiCoSb, whose gaps reach 2.2 eV, it fell short of all 14 measured coefficients, typically by a third."}}, "run_times": {"this_property": ["r²SCAN+SOC single point with band energies, 2 runs (8 atoms, 54 k-points): 18 s (bands at 16 k-points) and 24 s (bands at 19 k-points) on 4 vCPUs (AMD EPYC).", "r²SCAN+SOC single point with band energies, 2 runs (8 atoms, 54 k-points): 18 s (bands at 74 k-points) and 19 s (bands at 80 k-points) on 16 vCPUs (AMD EPYC).", "BoltzTraP2, band interpolation and Boltzmann transport (8 atoms, 20 bands, 157 irreducible k-points): 18 s on 4 vCPUs (AMD EPYC).", "BoltzTraP2, band interpolation and search for valleys (8 atoms, 20 bands, 157 irreducible k-points): 18 s on 4 vCPUs (AMD EPYC).", "Together these used 15 vCPU-minutes."]}}